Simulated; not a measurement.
{"formula": "Pd(IO3)2", "space_group": "Pbca", "property": "point defect", "of": {"defect": "F on O's site", "site": ["O", "8c", 0.2429, 0.7216, 0.2853]}, "method": {"name": "DD-RSH-CAM supercell at one k-point, with the atoms held where r²SCAN+rVV10 left them after a search in PBEsol, and corrected for its size", "program": "VASP 6.6.1, with our DFT code for the band gap and the permittivities, and pydefect 0.10.1 for the correction", "known_error": "Seventeen donors' levels were 0.19 eV from measured ones on average, but the six deeper than 0.1 eV were 0.4 off and the worst 1.7."}, "notes": ["Charges from +1 to −1 were calculated, in a supercell of 144 atoms whose images lie 11.9 Å apart. There, at one mean-value k-point, away from Γ, VASP relaxed 13 defect structures with PBEsol, and then, with r²SCAN+rVV10, the best at each charge that the defect held. A relaxation stops, often at its first step in the second functional, once it is predicted to gain under 4 meV more in the first or 8 meV in the second, and that gain is counted. One that runs out of steps may have up to 50 meV left. The size correction (after Kumagai and Oba) uses a static permittivity of 8.5 to 9.7 by axis. Of three sites it is on the one that is lowest at a charge of +1, by 0.01 and 0.14 eV in PBEsol. Its other charges were started only there, and on another site its levels may differ.", "Only the nearest neighbours are listed, so longer bonds may be left out.", "The remaining notes are on the crystal's structure and ground state.", "In our tests on compounds of Rh, Ir, Pd, Pt or Au with oxygen or a halogen, the gap in r²SCAN+rVV10 was typically 30 to 50% narrower than HSE06's, which may itself be too wide."], "caution": "Some of these results are doubtful; see the notes after them.", "values": {"host_band_gap_eV": 4.31, "stable_charges": [1, 0, -1], "transition_levels": [{"charges": "+1/0", "above_valence_band_eV": 2.26, "below_conduction_band_eV": 2.04}, {"charges": "0/-1", "above_valence_band_eV": 2.48, "below_conduction_band_eV": 1.83}]}, "structure": {"cell": {"a": 5.858, "b": 5.947, "c": 14.876}, "sites": [["Pd", "4a", 0, 0, 0], ["I", "8c", 0.0355, 0.076, 0.3482], ["O", "8c", 0.1178, 0.6764, 0.6054], ["O", "8c", 0.1849, -0.0138, 0.4495], ["O", "8c", 0.2429, 0.7216, 0.2853]], "relaxed_in": "r²SCAN+rVV10", "starting_structure": "a measured one from the Crystallography Open Database"}, "ground_state": {"method": "r²SCAN+rVV10", "program": "our DFT code", "energy_above_hull_meV_per_atom": 7, "magnetic_order": "none"}, "notes_on_the_results": {"notes": ["VASP then ran DD-RSH-CAM on three of the defect's structures and on the perfect cell, with the atoms held. Those are the states that were stable in r²SCAN or might become so, and the hybrid hasn't tested any other charge. The valence-band top is the perfect cell's highest level, moved by r²SCAN's step from its k-point to the true top, and the gap of 4.3 eV is DD-RSH-CAM's by our DFT code. These values leave out spin–orbit coupling, which narrows the ground state's gap by 0.04 eV. DD-RSH-CAM's share of exact exchange falls from 100% at short range to 19% at long range, which is the inverse of the crystal's electronic permittivity, and is half way between at 0.4 Å. Where a band edge is made of d levels whose shell isn't full, DD-RSH-CAM's gap can be far too wide: by 1 to 3 eV in the monoxides from MnO to NiO (Liu et al., 2020, J. Phys.: Condens. Matter 32, 015502). In our tests it is 0.7 eV too wide in TiO₂, whose shell is empty, and in LiCoO₂, whose cobalt has no moment, it is 6.5 eV where HSE06 gives 4.2.", "As the Fermi level rises through the gap, the defect's charge goes from +1 to 0, then −1. (+1/0) lies 2.26 eV above the valence-band top and 2.04 eV below the conduction-band bottom. (0/−1) lies 2.48 eV above the valence-band top and 1.83 eV below the conduction-band bottom.", "Counting from the valence-band top, the study from r²SCAN+rVV10's energies, in HSE06's gap of 2.9 eV, has (+1/0) at 1.28 eV; (0/−1) at 1.60 eV. That puts (+1/0) 1.57 eV and (0/−1) 1.25 eV below HSE06's conduction-band bottom.", "At a charge of +1, it has 1 I at 1.99 Å, where O had 1 I at 1.82 Å. At a charge of 0, with one unpaired electron and 67% of the atoms' spin on one I and one O, it has 3 I at 2.32 to 2.64 Å and 2 O at 2.61 to 2.73 Å, where O had 1 I at 1.82 Å, and lies 0.7 Å off the site. At a charge of −1, it has 2 I at 2.19 to 2.36 Å and 2 O at 2.58 to 2.61 Å, where O had 1 I at 1.82 Å (of which 1 I is now 2.85 Å away), and lies 1.0 Å off the site.", "At a charge of +1, DD-RSH-CAM leaves a force of 1.4 eV/Å, net of any in the perfect cell, on an atom, so that state might gain up to some tenths of an eV by relaxing.", "The charge 0 is stable by only 0.11 eV, which is within this method's error, so it may not be stable at all."]}, "run_times": {"this_property": ["Our DFT code, r²SCAN DFPT permittivity and Born charges with their ground state (36 atoms, 32 k-points, further k-points of its own for the field's response): 4.2 min on 16 vCPUs (Intel Xeon).", "Our DFT code, RPA@r²SCAN dielectric matrix at one q-point with its ground state (36 atoms, 2 k-points, 2,162 empty bands, 100 eV screening cutoff): 3.2 min on 16 vCPUs (Intel Xeon).", "Our DFT code, DD-RSH-CAM single point (36 atoms, 36 k-points): 3.8 min on 32 vCPUs (AMD EPYC).", "Our DFT code, DD-RSH-CAM's screened stand-in single point with band energies (36 atoms, 36 k-points, bands at 4 k-points): 7.8 min on 32 vCPUs (Intel Xeon).", "Our DFT code, r²SCAN single point (36 atoms, 18 k-points): 19 s on 4 vCPUs (AMD EPYC).", "Our DFT code, r²SCAN single point (36 atoms, 80 k-points): 33 s on 16 vCPUs (Intel Xeon).", "Our DFT code, r²SCAN single point with band energies, 3 runs (36 atoms, 18 k-points): from 10 s (bands at 10 k-points) to 27 s (bands at 50 k-points) on 16 vCPUs, summing to 51 s.", "Our DFT code, HSE06 single point with band energies (36 atoms, 36 k-points, bands at 4 k-points): 7.5 min on 32 vCPUs (Intel Xeon).", "Our DFT code, r²SCAN single point with band energies (36 atoms, 36 k-points, bands at 4 k-points): 29 s on 16 vCPUs (Intel Xeon).", "Our DFT code, r²SCAN DFPT Γ-point phonons, permittivity and Born charges with their ground state (36 atoms, 32 k-points, further k-points of its own for the field's response): 3.0 min on 16 vCPUs (AMD EPYC).", "pydefect, finite-size charge corrections, 14 runs: 2 to 4 s each on 4 vCPUs, summing to 40 s.", "Its runs, timed or not, include those on the perfect crystal, and the semilocal search for the defect's structures."]}}